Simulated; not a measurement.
{"formula": "Mg(NH3)2Br2", "space_group": "Pnma", "property": "dielectric response", "method": {"name": "r²SCAN perturbation theory for the field, and r²SCAN+rVV10 finite displacements for the vibrations, at 0 K", "program": "dft"}, "notes": ["Harmonic stretches of bonds to H lie several per cent above the real ones.", "Any group that turns in the real crystal, and would add to the static permittivity, is held here in one orientation.", "The indices and the reflectance, at normal incidence, hold well below the gap and above the vibrations, and the polarisability is by Clausius and Mossotti's relation. A single permittivity is a mean over directions, and the single index and the reflectance follow from the mean electronic permittivity. The principal indices are listed lowest first, and the birefringence is their spread.", "Tensors have x along a and y in the plane of a and b, and a Born tensor is that of the atom at its site's listed position, with a row for each direction of the field. An element's sites are numbered in the structure's order.", "The listed frequencies are harmonic, at Γ and transverse, with each degenerate set given once. Stability away from Γ wasn't calculated.", "The remaining notes are on the crystal's structure and ground state.", "The gap in r²SCAN+rVV10 is typically 20 to 30% too narrow, by our tests."], "structure": {"cell": {"a": 5.897, "b": 7.892, "c": 11.794}, "sites": [["Mg", "4c", 0.0018, 0.25, 0.0002], ["N", "4c", 0.2383, 0.25, 0.6236], ["N", "4c", 0.255, 0.25, 0.1291], ["H", "4c", 0.295, 0.25, 0.7051], ["H", "4c", 0.4172, 0.25, 0.0994], ["H", "8d", 0.1333, 0.1477, 0.6168], ["H", "8d", 0.2438, 0.1479, 0.1818], ["Br", "8d", 0.2227, 0.0017, 0.8857]], "relaxed_in": "r²SCAN+rVV10", "starting_structure": "a calculated one from the Materials Project"}, "values": {"static_permittivity": 5.41, "electronic_permittivity": 2.81, "ionic_permittivity": 2.61, "refractive_index": 1.68, "principal_refractive_indices": [1.667, 1.668, 1.691], "birefringence": 0.024, "reflectance_below_the_gap": 0.064, "electronic_polarisability_Å3_per_formula_unit": 12.3, "static_permittivity_tensor": [[4.66, 0, 0], [0, 7.16, 0], [0, 0, 4.43]], "electronic_permittivity_tensor": [[2.78, 0, 0], [0, 2.86, 0], [0, 0, 2.78]], "born_charges_e": [{"site": "Mg", "mean": 2.1, "tensor": [[1.91, 0, -0.27], [0, 2.5, 0], [-0.31, 0, 1.89]]}, {"site": "N1", "mean": -0.93, "tensor": [[-1.02, 0, 0.13], [0, -0.87, 0], [0.08, 0, -0.91]]}, {"site": "N2", "mean": -0.93, "tensor": [[-0.9, 0, -0.13], [0, -0.88, 0], [-0.11, 0, -1.0]]}, {"site": "H1", "mean": 0.32, "tensor": [[0.33, 0, -0.09], [0, 0.32, 0], [-0.01, 0, 0.3]]}, {"site": "H2", "mean": 0.31, "tensor": [[0.3, 0, -0.01], [0, 0.34, 0], [0.05, 0, 0.31]]}, {"site": "H3", "mean": 0.34, "tensor": [[0.42, 0.08, 0], [0, 0.28, 0.09], [-0.03, 0.05, 0.31]]}, {"site": "H4", "mean": 0.34, "tensor": [[0.31, 0.03, 0.07], [0.08, 0.28, 0], [0.02, -0.08, 0.43]]}, {"site": "Br", "mean": -1.11, "tensor": [[-1.03, 0, 0.2], [-0.03, -1.27, -0.03], [0.22, -0.02, -1.03]]}], "infrared_active_frequencies_cm-1": [27, 50, 72, 82, 93, 119, 129, 135, 140, 142, 148, 159, 163, 163, 164, 175, 202, 205, 225, 334, 336, 485, 485, 523, 555, 558, 570, 608, 616, 1256, 1274, 1274, 1283, 1610, 1629, 1643, 1653, 1670, 1676, 3398, 3399, 3403, 3404, 3477, 3483, 3512, 3513, 3515, 3517], "permittivity_that_each_adds": [0.0, 0.02, 0.0, 0.21, 0.05, 0.0, 0.0, 0.04, 0.11, 0.32, 0.2, 0.08, 0.01, 0.02, 0.01, 0.85, 0.23, 0.0, 0.12, 0.0, 0.0, 0.01, 0.02, 0.13, 0.0, 0.0, 0.0, 0.05, 0.04, 0.0, 0.02, 0.0, 0.03, 0.0, 0.0, 0.0, 0.0, 0.0, 0.0, 0.0, 0.0, 0.0, 0.0, 0.0, 0.0, 0.0, 0.0, 0.0, 0.0], "other_optical_frequencies_cm-1": [40, 42, 44, 46, 68, 70, 72, 76, 80, 83, 83, 87, 92, 93, 100, 109, 119, 120, 125, 126, 127, 130, 140, 144, 146, 153, 154, 155, 164, 172, 172, 173, 174, 197, 203, 203, 219, 252, 341, 341, 476, 478, 511, 524, 529, 553, 558, 558, 561, 567, 582, 602, 1252, 1270, 1272, 1302, 1610, 1613, 1615, 1619, 1620, 1624, 1634, 1646, 1677, 1681, 3397, 3399, 3403, 3406, 3477, 3478, 3478, 3482, 3483, 3484, 3512, 3513, 3515, 3520], "highest_polar_longitudinal_frequency_cm-1": 3521}, "ground_state": {"method": "r²SCAN+rVV10", "program": "dft", "energy_above_hull_meV_per_atom": 0, "magnetic_order": "none"}, "notes_on_the_results": {"notes": ["Of the 2.61 that the ions add to the mean permittivity, 0.85 comes from the vibration at 175 cm⁻¹ (kinetic energy 47% Mg, 26% Br and 22% N), 0.32 from that at 142 cm⁻¹ (39% N, 35% Mg and 18% Br) and 0.23 from that at 202 cm⁻¹ (78% Mg and 15% Br). The lowest vibration that adds 0.1 or more is at 82 cm⁻¹ (88% H and 10% Br), and adds 0.21. The polar vibrations' mean frequency, weighted by what each adds and taken over inverse squares, is 152 cm⁻¹. That leaves out those under 82 cm⁻¹, which together add only 0.02.", "The lowest optical vibration's kinetic energy is 75% Br, 12% N and 11% Mg, and the highest one's 92% H.", "The structure's symmetry forbids piezoelectricity."], "on_the_method": {"known_error": "In our tests against measurements, in r²SCAN, electronic permittivities of main-group and closed-shell compounds were typically 4% too high (65 crystals), and static ones under 20 were 4% off (85, mostly measured at room temperature), but no tested crystal was molecular or hydrogen-bonded."}}, "run_times": {"this_property": ["r²SCAN+rVV10 finite-difference Γ-point phonons with their ground state (44 atoms, 16 k-points): 2.9 min on 16 vCPUs (AMD EPYC).", "r²SCAN DFPT permittivity and Born charges with their ground state (44 atoms, 16 k-points, further k-points of its own for the field's response): 27 s on 16 vCPUs (AMD EPYC).", "Together these used 53 vCPU-minutes."]}}